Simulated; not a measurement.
{"formula": "AgP3Se6", "space_group": "C2", "property": "Raman spectrum", "method": {"name": "harmonic modes at Γ, from force constants by displacements in r²SCAN+rVV10, and Born charges and Raman tensors by perturbation theory in r²SCAN, with Placzek's formula for a powder's areas at 532 nm and 300 K, off resonance", "program": "The DFT code, with our own scripts for the modes, their symmetries and their areas", "known_error": "In our tests on 40 insulators, half of 110 measured Raman lines were met within 1.4%, and nine in ten within 7%; the line of largest area was the one that is measured strongest in 8 of 10 crystals (whose spectra we took from memory), and no efficiency was set against a measured one."}, "notes": ["Strongest means of largest area. Widths aren't calculated, and a narrow line may stand taller.", "Only a few kinds of bond are examined in naming a mode's motion, so it may also stretch others.", "Stability away from Γ wasn't calculated.", "The remaining notes are on the crystal's structure and ground state.", "r²SCAN+rVV10 puts Cu's and Ag's filled d levels too high, so such a compound's gap is typically 0.6 to 1.1 eV too narrow, and can close."], "caution": "Some of these results are doubtful; see the notes after them.", "structure": {"cell": {"a": 6.254, "b": 11.385, "c": 6.98, "beta": 105.9}, "sites": [["Ag", "2a", 0, 0, 0], ["P", "2a", 0, 0.3367, 0], ["P", "4c", 0.0501, 0.6828, 0.1655], ["Se", "4c", 0.2197, 0.5225, 0.2793], ["Se", "4c", 0.2402, 0.341, 0.747], ["Se", "4c", 0.224, 0.1976, 0.2397]], "relaxed_in": "r²SCAN+rVV10", "starting_structure": "a calculated one, made by putting other elements into a structure from the Materials Project or the Crystallography Open Database and relaxing it with the learned potential PET-OMat"}, "values": {"lines_allowed_by_symmetry": 27, "strongest_line_cm-1": 209, "strongest_line_percent_of_area": 20, "strongest_line_efficiency_1e-9_per_cm_per_sr": 13000, "total_efficiency_1e-9_per_cm_per_sr": 65000, "lines": [{"frequency_cm-1": 19, "symmetry": "B", "area_percent_of_strongest": null, "kinetic_energy_and_motion": "Ag 77%, Se 20%"}, {"frequency_cm-1": 32, "symmetry": "B", "area_percent_of_strongest": null, "kinetic_energy_and_motion": "Se 50%, Ag 46%"}, {"frequency_cm-1": 57, "symmetry": "A", "area_percent_of_strongest": 89, "kinetic_energy_and_motion": "Se 77%, Ag 22%"}, {"frequency_cm-1": 65, "symmetry": "A", "area_percent_of_strongest": 7, "kinetic_energy_and_motion": "Se 53%, Ag 44%"}, {"frequency_cm-1": 69, "symmetry": "B", "area_percent_of_strongest": 4, "kinetic_energy_and_motion": "Se 94%"}, {"frequency_cm-1": 88, "symmetry": "B", "area_percent_of_strongest": 18, "kinetic_energy_and_motion": "Se 80%, P 16%"}, {"frequency_cm-1": 94, "symmetry": "A", "area_percent_of_strongest": 31, "kinetic_energy_and_motion": "Se 88%"}, {"frequency_cm-1": 95, "symmetry": "B", "area_percent_of_strongest": 7, "kinetic_energy_and_motion": "Se 83%"}, {"frequency_cm-1": 98, "symmetry": "B", "area_percent_of_strongest": 7, "kinetic_energy_and_motion": "Se 54%, Ag 27%, P 19%"}, {"frequency_cm-1": 104, "symmetry": "A", "area_percent_of_strongest": 16, "kinetic_energy_and_motion": "Se 93%"}, {"frequency_cm-1": 130, "symmetry": "B", "area_percent_of_strongest": 21, "kinetic_energy_and_motion": "Se 64%, P 36%"}, {"frequency_cm-1": 131, "symmetry": "A", "area_percent_of_strongest": 14, "kinetic_energy_and_motion": "Se 87%"}, {"frequency_cm-1": 137, "symmetry": "A", "area_percent_of_strongest": 2, "kinetic_energy_and_motion": "Se 85%"}, {"frequency_cm-1": 145, "symmetry": "B", "area_percent_of_strongest": 7, "kinetic_energy_and_motion": "Se 87%"}, {"frequency_cm-1": 146, "symmetry": "A", "area_percent_of_strongest": 30, "kinetic_energy_and_motion": "Se 94%"}, {"frequency_cm-1": 149, "symmetry": "B", "area_percent_of_strongest": 21, "kinetic_energy_and_motion": "Se 90%"}, {"frequency_cm-1": 160, "symmetry": "A", "area_percent_of_strongest": 26, "kinetic_energy_and_motion": "Se 90%"}, {"frequency_cm-1": 189, "symmetry": "B", "area_percent_of_strongest": 8, "kinetic_energy_and_motion": "P 65%, Se 34%"}, {"frequency_cm-1": 209, "symmetry": "A", "area_percent_of_strongest": 100, "kinetic_energy_and_motion": "Se 88%"}, {"frequency_cm-1": 223, "symmetry": "A", "area_percent_of_strongest": 39, "kinetic_energy_and_motion": "P 63%, Se 37%; stretches P–Se"}, {"frequency_cm-1": 226, "symmetry": "B", "area_percent_of_strongest": 30, "kinetic_energy_and_motion": "P 58%, Se 42%; stretches P–Se"}, {"frequency_cm-1": 328, "symmetry": "B", "area_percent_of_strongest": 2, "kinetic_energy_and_motion": "P 73%, Se 27%; stretches P–Se"}, {"frequency_cm-1": 404, "symmetry": "B", "area_percent_of_strongest": 2, "kinetic_energy_and_motion": "P 83%, Se 17%; stretches P–Se"}, {"frequency_cm-1": 413, "symmetry": "A", "area_percent_of_strongest": 9, "kinetic_energy_and_motion": "P 85%; stretches P–Se"}, {"frequency_cm-1": 439, "symmetry": "A", "area_percent_of_strongest": 3, "kinetic_energy_and_motion": "P 84%, Se 16%; stretches P–Se"}, {"frequency_cm-1": 447, "symmetry": "B", "area_percent_of_strongest": 3, "kinetic_energy_and_motion": "P 83%, Se 17%; stretches P–Se"}, {"frequency_cm-1": 487, "symmetry": "A", "area_percent_of_strongest": 4, "kinetic_energy_and_motion": "P 93%; stretches P–P and P–Se"}], "optical_modes_by_where_symmetry_allows_them": {"Raman and infrared": "13A + 14B"}, "mean_electronic_permittivity": 10.08}, "ground_state": {"method": "r²SCAN+rVV10", "program": "dft", "energy_above_hull_meV_per_atom": 13, "magnetic_order": "none"}, "notes_on_the_results": {"notes": ["Its lines under 50 cm⁻¹ aren't counted among the strongest, in the shares or in the efficiencies. They lie close to the laser's own line, and their areas go nearly as the inverse square of an unsure frequency. As calculated, and in percent of the strongest line above 50 cm⁻¹, those areas are 81 at 19 and 21 at 32 cm⁻¹.", "The line at 57 cm⁻¹ is 89% as strong as the strongest, so a small error could make them change places.", "In the vibration at 209 cm⁻¹, with the largest move of an atom taken as 0.1 Å, the first-order changes of length include +0.05 to +0.08 Å for P–Se (2.15 to 2.45 Å long, and changing most at 2.21), +0.07 Å for P–P (2.22 Å long) and −0.02 to −0.01 Å for Ag–Se (2.73 to 2.97 Å long).", "For the three strongest lines above 50 cm⁻¹, the sites with at least 15% of the kinetic energy are: Se2 (33%), Se1 (31%) and Se3 (24%) in the A line at 209 cm⁻¹; Se1 (57%), Ag (22%) and Se3 (17%) in the A line at 57 cm⁻¹; P1 (57%) and Se3 (26%) in the A line at 223 cm⁻¹. An element's sites are numbered in the structure's order.", "With a least direct gap of only 1.33 eV in r²SCAN+rVV10, the Raman strengths are rough, and in our test a gap of 1.2 eV gave ZnO the wrong strongest line. They grow fast as a gap narrows, so any error in the gap shows in them, and a laser of 2.33 eV that is near the real gap, or above it, gives other strengths, by resonance.", "The lowest frequency is too near zero to tell whether the crystal would distort, since for such a vibration a real one under 20 cm⁻¹ can't be told from an imaginary one.", "Polar modes are given at their transverse frequencies, with only the Raman area that is scattered within about 15 cm⁻¹ of those. Their longitudinal and oblique waves scatter at other frequencies, up to 495 cm⁻¹, and are left out of the lines, the total and the shares.", "The remaining notes are on the crystal's structure and ground state.", "The crystal's relaxation moved far from the starting structure."]}, "run_times": {"this_property": ["r²SCAN+rVV10 finite-difference Γ-point phonons with their ground state, 2 runs (10 atoms): 3.0 min (100 k-points) and 8.5 min (448 k-points) on 16 vCPUs (AMD EPYC).", "r²SCAN DFPT permittivity and Born charges with their ground state (10 atoms, 100 k-points, further k-points of its own for the field's response): 56 s on 16 vCPUs (Intel Xeon).", "r²SCAN DFPT Raman tensors and χ⁽²⁾ with their ground state (10 atoms, 4×4×4 k-mesh, 6×6×6 k-mesh for the density and further k-points of its own for the field's response): 11 min on 16 vCPUs (Intel Xeon).", "Together these used 6.3 vCPU-hours."]}}